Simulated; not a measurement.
{"formula": "K3MnCl6", "space_group": "P2_1/c", "property": "band gap", "method": {"name": "HSE06, without phonons or spin–orbit coupling", "program": "dft", "known_error": "In our tests on 44 magnetic insulators of 3d metals, HSE06 missed the measured gap, mostly an edge of absorption, by 0.7 eV on average, and was usually too wide."}, "notes": ["The least direct gap is taken within one spin.", "HSE06's band edges were sought on its k-mesh, at points where the ground state's bands lie at or near their edges, and where its own levels pointed to a narrower gap. So a place that symmetry doesn't fix is usually taken from those bands, and is only rough.", "Coordinates of k are in the reciprocal axes of the conventional cell.", "The remaining notes are on the crystal's structure and ground state.", "r²SCAN+U+rVV10 can choose the wrong magnetic order, or give one to a crystal that really has none."], "caution": "The crystal's structure or ground state is in some doubt; see the notes after the results.", "values": {"band_gap_eV": 1.81, "gap_type": "indirect", "valence_top_at": "zone-boundary point k = (0.5, 0, 0)", "conduction_bottom_at": "Γ", "least_direct_gap_eV": 1.86, "least_direct_gap_at": "near k = (0.23, 0.17, −0.19)", "sizes_of_the_largest_moments_within_atomic_spheres_μB": {"Mn": 3.75}}, "structure": {"cell": {"a": 6.978, "b": 7.792, "c": 12.128, "beta": 123.69}, "sites": [["K", "2a", 0, 0, 0], ["K", "4e", 0.2171, 0.0861, 0.7527], ["Mn", "2d", 0.5, 0, 0.5], ["Cl", "4e", 0.1779, 0.1562, 0.4565], ["Cl", "4e", 0.2696, 0.7173, 0.4321], ["Cl", "4e", 0.3959, 0.0402, 0.2844]], "relaxed_in": "r²SCAN+U+rVV10 (U = 1.7 eV on Mn)", "starting_structure": "a calculated one from the Alexandria database"}, "ground_state": {"method": "r²SCAN+U+rVV10", "program": "dft", "energy_above_hull_meV_per_atom": 31, "band_gap_eV": 0.7, "magnetic_order": "ferromagnetic", "kind_of_order_is_decided_in_this_method": false}, "notes_on_the_results": {"notes": ["Both edges belong to the majority spin.", "The remaining notes are on the crystal's structure and ground state.", "Another structure of this formula, one built by analogy with a form of K₃ScCl₆, in space group P2_1/c too but with its atoms arranged differently, lies 29 meV per atom below the crystal.", "The magnetic order is undecided, since the lowest states are too close to rank with confidence.", "The gap depends on the order: in r²SCAN+U+rVV10 and on the same k-points, another state, with opposed spins and no net moment, has a gap that is 0.08 eV wider."]}, "run_times": {"this_property": ["HSE06 single point with band energies (20 atoms, 18 k-points, bands at 8 k-points, spin-polarised): 49 s on 16 vCPUs (AMD EPYC)."]}}